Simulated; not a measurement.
{"formula": "RbV2Br6", "space_group": "C2/m", "property": "magnetic ground state among collinear orders", "method": {"name": "r²SCAN+U+rVV10 (U = 1 eV on V)", "program": "dft", "known_error": "On oxides and halides with a U in our tests, it told rightly whether a magnet has a net moment or is an antiferromagnet in 158 of 184, missed measured ordered moments by 0.3 μB on average, and gave an order to 10 of 11 that really have none. Its competing phases and elements may have used any of our builds. Put on one zero, their energies agreed within 0.13 meV per atom in nine of ten, but about one magnetic run in fifty ended in another state."}, "notes": ["The moments are spins alone, and a site's is that within a sphere whose radius is about 0.4 of its atom's shortest bond.", "The polarisation is averaged over about 0.1 eV.", "With a U, an order of the d orbitals can distort a crystal far more than it really does."], "caution": "Some of these results are doubtful; see the notes after them.", "structure": {"cell": {"a": 6.68, "b": 11.587, "c": 7.568, "beta": 90.44}, "sites": [["Rb", "2a", 0, 0, 0], ["V", "4h", 0, 0.3329, 0.5], ["Br", "4i", 0.373, 0, 0.3018], ["Br", "8j", 0.183, 0.1827, 0.6947]], "relaxed_in": "r²SCAN+U+rVV10 (U = 1 eV on V)", "starting_structure": "a calculated one from the Alexandria database"}, "values": {"magnetic_order": "ferromagnetic", "kind_of_order_is_decided_in_this_method": false, "net_moment_μB_per_formula_unit": 5.0, "magnetisation_T": 0.2, "site_moments_μB": {"V": 2.26}, "spin_polarisation_at_fermi_level_percent": 100, "whole_band_gap_of_the_insulating_spin_eV": 4.6, "list_of_orders": [{"order": "parallel spins", "energy_meV_per_magnetic_atom": 0}, {"order": "spins opposed in none of the V–V pairs at 3.85 Å and all at 7.57 Å", "energy_meV_per_magnetic_atom": 0.1}, {"order": "spins opposed in half of the V–V pairs at 3.85 Å and all at 7.57 Å", "energy_meV_per_magnetic_atom": 14.5}, {"order": "spins opposed in half of the V–V pairs at 3.85 Å and none at 7.57 Å", "energy_meV_per_magnetic_atom": 14.6}, {"order": "spins opposed in all of the V–V pairs at 3.85 Å and all at 7.57 Å", "energy_meV_per_magnetic_atom": 23}]}, "ground_state": {"method": "r²SCAN+U+rVV10", "program": "dft", "energy_above_hull_meV_per_atom": 43}, "notes_on_the_results": {"notes": ["By their coarse meshes of k-points, the list's energies can be several meV off.", "The crystal's structure is within 0.1 Å of space group P-31m.", "The crystal's relaxation began in space group P-31m with 9 atoms in the primitive cell, and didn't keep that symmetry.", "The magnetic order is undecided, since the lowest states are too close to rank with confidence. One of them has opposed spins and no net moment, and the values are for another.", "This is the lowest state found from 14 collinear starts. The list's distances and energies, per V, are from rougher runs with fewer k-points, on the structure relaxed from parallel spins. With the full k-points, and relaxed only where that promised a gain, the best other state lies 0.1 meV per V higher. The list leaves out further states, from +17.6 up.", "The electrons with a U may settle in several states, and this is the lowest that a search found in this cell. The orbitals with a U have less symmetry than the starting structure, and the atoms were free to follow. A run that starts from free atoms' orbitals, with high parallel spins, ends instead in another metallic state. That lies 11 meV per atom above the lowest state that a search of the orbitals finds, with both on a starting guess that a learned potential had relaxed and DFT hadn't.", "It is a half-metal, with its gap in the minority spin.", "The crystal comes out as a metal with its U, which suits insulators: a U favours moments, and an order of charges or orbitals that would open a gap can be missed."]}}